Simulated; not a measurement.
{"material": "amorphous La₅₀Nb₂₅Ta₂₅ oxide", "family": "optical oxide films and glasses", "design": {"base": "La", "second": "Nb", "second_percent": 25, "third": "Ta", "third_percent": 25, "fourth": null, "fourth_percent": 0}, "nominal_atomic_percent": {"La": 16.67, "Nb": 8.33, "O": 66.67, "Ta": 8.33}, "method": "One cell of this glass, which learned potentials quenched from the melt and DFT then relaxed. One cell's values scatter about the glass's. Springs kept the hot anions from pairing. So fast a quench leaves more disorder than a real glass has, and the composition may really crystallise or unmix. VASP then calculated the cells in r²SCAN+rVV10 at one k-point, without spin. A cell counts as relaxed if no force is over 0.15 eV/Å. A learned potential proposes how the ions follow a strain or a field, and directions in which it slides are pinned. That can leave one cell's modulus a fifth too high. The moduli are Voigt's averages, an upper bound. Neighbours are counted within 1.32 times the cation's usual distance to its three nearest anions, and their means are over the cations. The mean bond length averages each kind of bond's median. The formation energy is from the elements' crystals and molecules, whose runs had their own cutoff and k-meshes, with no correction. The electrons' responses are plain r²SCAN's. The spectrum is of independent electrons on a finer mesh, with the empty bands raised by HSE06's shift. Tauc's line is fitted where α is 30,000 to 200,000 per cm, and no gap is given where it ends well below the cells' lowest transitions. The index is at 633 nm, from ε∞ in a finite field, with that spectrum's dispersion.", "check_against_measurements": {"summary": "Against measurements on dense films and bulk glasses of oxides and oxynitrides, this method's mean error, and its root-mean-square error in a change, were: density 1% low and 5% (45 cases); Young's modulus 18% low and 21% (29 cases); index 1% high and 3% (34 cases); dielectric constant κ 3% low and 37% (76 cases); Tauc gap 13% low and 23% (31 cases, and 1 with no value). Over amorphous materials of all sorts, they were 1% high and 2% for 50 bond lengths, and 1% high and 13% for 53 coordination numbers. No formation energy or thermal conductivity was compared.", "properties": {"density": {"bar": "met", "least_change_taken_as_resolved": "12%"}, "Young's modulus": {"bar": "missed, with an error in a change of 21% (23% among films), against a bar of 11% and 64% for predicting no change", "least_change_taken_as_resolved": "26%"}, "refractive index": {"bar": "missed, with an error in a change of 4.1% among films, against a bar of 3.5% and 19% for predicting no change", "least_change_taken_as_resolved": "7%"}, "dielectric constant κ": {"bar": "missed, with an error in a change of 37% (45% among films), against a bar of 15% and 90% for predicting no change", "least_change_taken_as_resolved": "57%"}, "Tauc gap": {"bar": "missed, with an error in a change of 23%, against a bar of 9% and 39% for predicting no change", "least_change_taken_as_resolved": "26%"}, "mean bond length": {"bar": "missed, with an error in a change of 2.7% among films, against a bar of 2% and 22% for predicting no change", "least_change_taken_as_resolved": "4%"}, "mean coordination number": {"bar": "missed, with an error in a change of 13% (15% among films), against a bar of 10% and 69% for predicting no change", "least_change_taken_as_resolved": "17%"}}}, "known_limit": "In the comparison with measurements, five of nine films with much La or Zr had a calculated κ of 1.6 to 1.8 times the measured one, though two of LaLuO₃ had a third too little. So a rise in κ that comes from adding either may not be real.", "atoms_in_the_cell": {"La": 16, "Nb": 8, "O": 64, "Ta": 8}, "density_g_per_cm3": 6.341, "youngs_modulus_gpa": 77.136, "mean_coordination": 6.406, "mean_bond_length_angstrom": 2.284, "formation_energy_ev_per_atom": -3.388, "bulk_modulus_gpa": 73.936, "shear_modulus_gpa": 29.083, "failures": [], "structure_from_the_learned_potential": {"cubic_cell_side_angstrom": 11.297, "positions_angstrom": {"La": [[0.101, 2.366, 8.894], [10.775, 10.01, 9.517], [9.201, 2.256, 3.548], [4.981, 7.714, 1.479], [2.01, 6.108, 3.016], [4.798, 3.282, 6.673], [1.351, 7.169, 10.747], [6.856, 8.956, 9.63], [5.767, 1.835, 10.115], [1.705, 2.146, 3.909], [0.36, 10.848, 1.852], [7.386, 10.304, 2.414], [3.883, 8.076, 6.963], [7.279, 9.06, 6.108], [8.24, 4.472, 8.744], [10.846, 11.048, 5.764]], "Nb": [[2.827, 2.67, 0.75], [8.799, 0.805, 11.236], [5.427, 2.279, 3.332], [6.309, 5.519, 3.729], [10.94, 4.069, 0.668], [3.703, 9.802, 4.156], [1.918, 4.966, 6.499], [3.194, 10.475, 10.339]], "O": [[8.923, 2.942, 1.009], [1.477, 1.233, 6.317], [5.565, 4.829, 8.384], [1.207, 3.226, 11.057], [11.116, 3.217, 2.311], [4.634, 9.583, 11.028], [1.91, 1.298, 1.563], [10.76, 3.643, 5.111], [2.371, 10.951, 3.557], [4.032, 3.727, 10.666], [0.603, 5.623, 1.0], [3.071, 6.322, 9.273], [3.142, 8.059, 4.191], [4.628, 2.09, 1.667], [5.76, 3.862, 4.657], [10.083, 0.363, 7.97], [9.585, 5.666, 7.205], [7.294, 8.612, 0.68], [0.312, 7.864, 8.601], [6.764, 3.605, 2.449], [8.193, 1.843, 9.746], [4.129, 1.831, 4.583], [6.78, 2.514, 7.674], [4.623, 5.822, 3.044], [3.608, 9.945, 8.578], [5.105, 9.688, 5.52], [3.56, 0.981, 10.676], [1.526, 0.132, 8.848], [0.299, 8.883, 3.103], [7.023, 6.08, 1.892], [8.239, 6.852, 10.194], [9.118, 7.28, 5.473], [8.913, 7.993, 2.533], [5.455, 6.709, 10.707], [10.392, 8.254, 0.114], [10.739, 0.761, 10.888], [10.838, 6.282, 3.854], [2.218, 4.274, 4.823], [7.287, 10.954, 7.922], [11.059, 0.85, 3.809], [1.63, 9.691, 11.044], [6.905, 0.598, 0.462], [5.985, 8.078, 7.728], [4.124, 1.325, 7.746], [9.043, 9.8, 4.405], [2.807, 7.208, 1.17], [9.473, 2.886, 7.694], [8.365, 4.73, 4.322], [3.584, 5.728, 6.593], [9.24, 0.3, 1.843], [5.007, 9.775, 2.753], [2.63, 10.059, 6.134], [9.073, 8.647, 7.94], [6.435, 6.97, 4.771], [9.32, 5.486, 1.022], [6.784, 1.076, 3.536], [1.869, 3.668, 7.781], [0.528, 6.193, 6.321], [6.742, 4.079, 10.773], [8.697, 1.033, 5.717], [2.64, 3.848, 2.112], [11.112, 8.719, 5.892], [8.704, 10.412, 10.439], [10.194, 4.05, 10.152]], "Ta": [[7.672, 4.387, 1.026], [8.822, 7.388, 0.594], [2.681, 0.211, 7.347], [9.904, 5.262, 5.213], [10.098, 8.213, 3.969], [10.382, 7.528, 7.203], [4.561, 5.375, 9.827], [8.3, 1.252, 7.532]]}}, "structure_relaxed_by_dft": {"cubic_cell_side_angstrom": 11.25, "positions_angstrom": {"La": [[0.115, 2.364, 8.825], [10.72, 9.977, 9.505], [9.135, 2.238, 3.561], [4.944, 7.681, 1.495], [1.98, 6.096, 3.009], [4.754, 3.283, 6.651], [1.323, 7.12, 10.697], [6.749, 9.014, 9.619], [5.742, 1.807, 9.974], [1.682, 2.143, 3.906], [0.349, 10.789, 1.856], [7.378, 10.235, 2.398], [3.902, 8.052, 6.955], [7.283, 9.066, 6.071], [8.187, 4.501, 8.725], [10.815, 10.973, 5.759]], "Nb": [[2.824, 2.655, 0.751], [8.752, 0.838, 11.202], [5.411, 2.247, 3.363], [6.287, 5.503, 3.722], [10.881, 4.024, 0.647], [3.693, 9.779, 4.157], [1.938, 4.952, 6.484], [3.148, 10.444, 10.333]], "O": [[8.872, 2.903, 0.927], [1.46, 1.232, 6.351], [5.539, 4.848, 8.328], [1.193, 3.184, 11.001], [11.025, 3.165, 2.295], [4.586, 9.539, 11.019], [1.892, 1.275, 1.563], [10.749, 3.596, 5.102], [2.327, 10.898, 3.561], [3.976, 3.718, 10.624], [0.554, 5.593, 1.003], [3.032, 6.29, 9.192], [3.154, 8.029, 4.157], [4.601, 2.106, 1.705], [5.711, 3.839, 4.654], [10.052, 0.395, 7.944], [9.551, 5.693, 7.221], [7.23, 8.561, 0.676], [0.367, 7.886, 8.541], [6.795, 3.546, 2.503], [8.179, 1.863, 9.677], [4.112, 1.768, 4.611], [6.75, 2.541, 7.62], [4.593, 5.782, 3.058], [3.631, 9.91, 8.573], [5.096, 9.689, 5.521], [3.562, 0.987, 10.67], [1.552, 0.117, 8.858], [0.347, 8.745, 2.993], [6.975, 6.038, 1.879], [8.182, 6.847, 10.075], [9.112, 7.245, 5.445], [8.89, 7.944, 2.475], [5.411, 6.708, 10.662], [10.339, 8.189, 0.074], [10.681, 0.786, 10.835], [10.782, 6.2, 3.835], [2.246, 4.249, 4.814], [7.2, 10.977, 7.993], [11.002, 0.828, 3.82], [1.592, 9.641, 11.048], [6.846, 0.586, 0.397], [6.014, 8.06, 7.687], [4.147, 1.322, 7.758], [9.041, 9.736, 4.347], [2.8, 7.116, 1.138], [9.422, 2.918, 7.611], [8.313, 4.695, 4.381], [3.59, 5.738, 6.535], [9.194, 0.323, 1.845], [5.007, 9.74, 2.76], [2.623, 10.013, 6.121], [9.116, 8.747, 7.824], [6.442, 6.996, 4.712], [9.237, 5.44, 0.98], [6.77, 1.033, 3.539], [1.954, 3.64, 7.764], [0.523, 6.153, 6.282], [6.643, 4.059, 10.722], [8.635, 0.963, 5.697], [2.593, 3.846, 2.1], [11.131, 8.655, 5.774], [8.672, 10.361, 10.446], [10.168, 4.066, 10.073]], "Ta": [[7.599, 4.336, 1.021], [8.756, 7.336, 0.545], [2.703, 0.204, 7.345], [9.876, 5.214, 5.246], [10.092, 8.132, 3.906], [10.381, 7.533, 7.144], [4.533, 5.358, 9.787], [8.269, 1.275, 7.512]]}}, "run_times": ["melt and quench on the learned potential PET-MAD-S 1.6 (with VASP's single points, to correct its pressure), 6 runs (96 atoms): 4,579 to 12,215 s each on 4 vCPUs (AMD EPYC, Intel Xeon).", "r²SCAN+rVV10 relaxation in VASP, 6 runs (96 atoms): 1,414 to 3,035 s each on 16 vCPUs (AMD EPYC, Intel Xeon).", "r²SCAN response to a field in VASP, 4 runs (96 atoms): 3,461 to 5,443 s each on 16 vCPUs (AMD EPYC, Intel Xeon).", "r²SCAN+rVV10 force constants in VASP, 4 runs (96 atoms): 636 to 1,487 s each on 16 vCPUs (AMD EPYC, Intel Xeon).", "r²SCAN+rVV10 elastic constants in VASP, 6 runs (96 atoms): 1,183 to 3,279 s each on 16 vCPUs (AMD EPYC, Intel Xeon).", "HSE06 levels in VASP, 4 runs (96 atoms): 460 to 683 s each on 16 vCPUs (AMD EPYC).", "r²SCAN optical spectrum in VASP, 4 runs (96 atoms): 1,153 to 1,601 s each on 16 vCPUs (AMD EPYC).", "r²SCAN response to a field in VASP (again, by damped steps, as the Born charges had missed their sum rule) (96 atoms): 5,849 s on 16 vCPUs (AMD EPYC)."]}